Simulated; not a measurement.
{"formula": "CuGaS2", "space_group": "I-42d", "property": "the optical frequencies, with the atoms that move in each", "method": {"name": "lattice dynamics at Γ, starting from the crystal as relaxed in r²SCAN+rVV10", "program": "our DFT code", "run_in": "r²SCAN+rVV10", "as_run": ["Our DFT code calculated the vibrations at Γ from displacements in r²SCAN+rVV10, for the relaxed crystal."], "in_general": "The harmonic frequencies at the zone centre of the primitive cell are calculated in the ground state's own method and magnetic order, for a metal or an insulator. They leave out the longitudinal shift, anharmonicity and the rest of the zone, so they can't show that a crystal is stable. Against 15 or more crystals' measurements, r²SCAN's and HSE06's highest frequency was typically 2 or 3% off, more if soft. Our DFT code gives the force constants, or VASP the forces on displaced atoms, from which our own scripts take them. The scripts impose the crystal's symmetry and the acoustic sum rule, and find the modes."}, "notes": ["Our DFT code calculated the vibrations at Γ from displacements in r²SCAN+rVV10, for the relaxed crystal."], "values": {"lowest_optical_vibration_at_Γ_in_cm⁻¹": 83, "highest_vibration_at_Γ_without_the_longitudinal_shift_in_cm⁻¹": 367}, "structure": {"cell": {"a": 5.298, "c": 10.475}, "sites": [["Cu", "4a", 0, 0, 0], ["Ga", "4b", 0, 0, 0.5], ["S", "8d", 0.2494, 0.25, 0.125]], "relaxed_in": "r²SCAN+rVV10", "starting_structure": "a measured one from the Crystallography Open Database"}, "notes_on_the_results": {"notes": ["Optical vibrations at Γ in cm⁻¹, each with the element that has the largest share of its kinetic energy: 83 (×2, 74% Cu), 102 (50% Cu), 108 (76% Cu), 121 (×2, 58% Ga), 172 (×2, 49% Cu), 200 (66% Ga), 262 (73% S), 275 (×2, 78% S), 303 (100% S), 316 (100% S), 333 (×2, 68% S), 355 (100% S), 359 (×2, 81% S), 361 (81% S), 367 (83% S). In a polar crystal these are the transverse frequencies.", "Each element's frequency in cm⁻¹, if one of its atoms moved in every primitive cell, all in step, with the other atoms held, as a root mean square over sites and directions: Cu 137, Ga 205 and S 300. The root mean square of all the frequencies at Γ, with the three acoustic ones as zero, is 245 cm⁻¹."]}, "run_times": {"this_calculation": ["Our DFT code, r²SCAN+rVV10 finite-difference Γ-point phonons with their ground state (8 atoms, 147 k-points): 6.2 min on 16 vCPUs (Intel Xeon)."]}}